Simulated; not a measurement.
{"subject": "Diffusion of Cu along the coincidence interface of Mo(110) with Ti-terminated TiN(111)", "series": ["Solutes and the host's own atoms diffusing along the coincidence interface of Mo(110) with Ti-terminated TiN(111), in which the moving element changes", "Diffusion of Cu along interfaces of Mo (bcc), in which the liner or cap changes"], "method": "Plane-wave PAW r²SCAN, at a cutoff of 510 eV, with no spin–orbit coupling, zero-point energy, tunnelling or entropy. The periodic cell has 175 sites and one defect, 7.7 Å from its images. Its size is fixed, as are the atoms at its second interface, 13.5 Å away through the Mo and 9.6 Å on the other side. The perfect crystal's cell has 128 sites, and meshes that are about as dense. A learned potential proposed the defect's forms and the hops between them, some of several atoms at once, from 4.5 Å into the Mo, where heights are negative, to 1.0 Å beyond the interface. The guest wasn't tried on the sites of the TiN or inside that, where it may lie lower. An optimiser of ours then relaxed on r²SCAN's forces the forms that might be lowest, and the forms and saddles of the lowest routes, aiming at 0.03 eV/Å, on 4 k-points and with a Gaussian smearing of 0.25 eV. Those runs had no spin. Hops in which atoms pass from site to site in a ring round the cell were left out. Each relaxed hop was traced from end to end, in steps that move no atom by more than about 1 Å, so a short one may have no points but its ends and its top. No frequencies were calculated. Each energy is a single point on 24 k-points, with a search for lower electronic states, extrapolated from a smearing of 0.15 eV. There the program solves a few k-points and interpolates to the rest, and the search's trials take a coarser mesh. The other methods are such single points on r²SCAN's deciding structures, on 24 k-points, scaled to their own volume of Mo: PBEsol (480 eV, lengths × 0.9932) and RPBE (480 eV, lengths × 1.008). Lengths, charges and moments are r²SCAN's. A route is a chain of hops that carries Cu on without end, at least partly along the named direction, and its migration barrier is its highest point over that defect's lowest form. A guest and its vacancy or extra atom travel together, within about half the cell's width, so routes on which they part are left out. Each activation energy counts from the lowest state in its own cell, so where the interface binds the mover it can have a higher one than the crystal and still carry more. An activation energy adds the cost of forming that defect from the lowest state of Cu in the same cell, with the host's atoms taken from or given to the perfect crystal.", "known_errors": "In random cases without a gap, a second search, twice as hard and on another potential, changed the easiest direction's value by 0.03 eV on average (2% of the mean value), and by over 0.1 eV in 4 of 32, and the other direction's by 0.02 eV on average (1% of the mean value), and by over 0.1 eV in 3 of 32. In tests, mostly of metals' grain boundaries, a new search in a cell of about twice the area changed the easiest direction's value by 0.15 eV on average (8% of the mean value), and by over 0.1 eV in 7 of 12, and the other direction's by 0.13 eV on average (6% of the mean value), and by over 0.1 eV in 3 of 11. One ordered boundary or interface at 0 K isn't a real one, which is more disordered and has many routes.", "lab_check": "This sort missed its lab check, of activation energies along wires' interfaces. Differences between liners or caps were off by 0.39 eV, or 128% of their measured size. Real liners and caps are often amorphous, and ours are crystals.", "clean_interface": {"method": "r²SCAN", "surface_cells_of_wire_and_partner": [14, 13], "angle_between_their_shortest_lattice_vectors_deg": 0.8, "wire_strain_percent": 0, "partner_principal_strains_percent": [0.2, -2.7], "wire_thickness_A": 13.5, "partner_thickness_A": 9.7, "wire_atoms_in_a_full_layer": 14, "wire_atoms_added_at_the_interface": 0, "wires_outer_layers": [{"atoms": 14, "spacing_from_the_partners_first_layer_A": 2.35}], "pairs_across_the_interface": {"Mo-N": {"shortest_A": 3.59}, "Mo-Ti": {"shortest_A": 2.71, "within_3.77_A": {"pairs_per_nm2": 51.9, "mean_A": 3.07}}}, "work_of_separation_J_m2": 5.09, "work_of_parting_one_layer_within_the_wire_J_m2": 6.05, "found_by": "learned potentials' searches over translations and the number of the wire's atoms, with the lowest forms relaxed in r²SCAN. The orientation and termination were chosen, and the interface was kept sharp."}, "in_the_perfect_crystal": [{"defect": "Cu on a site", "searched": {"PET-MAD": {"starts": 5, "forms": 1}, "r²SCAN": {"forms": 1}}, "forms": [{"form": "A", "Cu": {"neighbours_A": {"Mo": [2.74, 2.74, 2.75, 2.75, 2.75, 2.75, 2.75, 2.75, 3.1, 3.1, 3.1, 3.1, 3.1, 3.1]}, "next_atom_beyond_those_A": 4.45, "Voronoi_volume_A3": 15.7, "from_the_nearest_Mo_site_A": 0.0, "Bader_charge_e": -0.35}, "over_the_lowest_form_eV": {"r²SCAN": 0.0}}], "lowest_form_over_the_lowest_state_of_Cu_here_eV": {"r²SCAN": 0.0, "PBEsol": 0.0, "RPBE": 0.0}}, {"defect": "Cu in place of Mo, with one Mo vacancy", "searched": {"PET-MAD": {"starts": 25, "forms": 7, "paths": 16}, "r²SCAN": {"forms": 2, "paths": 2, "further_tops_looked_at": 1}}, "forms": [{"form": "A", "Cu": {"neighbours_A": {"Mo": [2.71, 2.71, 2.71, 2.76, 2.76, 2.76, 2.85, 3.02, 3.02, 3.02, 3.17, 3.17, 3.17]}, "next_atom_beyond_those_A": 4.34, "Voronoi_volume_A3": 17.2, "from_the_nearest_Mo_site_A": 0.11, "Bader_charge_e": -0.36}, "emptiest_Mo_site_before_it_was_emptied": {"neighbours_A": {"Mo": [2.73, 2.73, 2.73, 2.73, 2.73, 2.73, 2.73, 2.73, 3.15, 3.15, 3.15, 3.15, 3.15, 3.15]}, "next_atom_beyond_those_A": 4.46, "Voronoi_volume_A3": 15.6}, "nearest_atom_to_that_site_now_A": 2.61, "Cu_to_that_A": 2.61, "over_the_lowest_form_eV": {"r²SCAN": 0.0}}, {"form": "B", "Cu": {"neighbours_A": {"Mo": [2.73, 2.73, 2.73, 2.73, 2.74, 2.74, 2.74, 2.75, 3.09, 3.09, 3.09, 3.09, 3.11]}, "next_atom_beyond_those_A": 4.43, "Voronoi_volume_A3": 15.9, "from_the_nearest_Mo_site_A": 0.0, "Bader_charge_e": -0.45}, "emptiest_Mo_site_before_it_was_emptied": {"neighbours_A": {"Mo": [2.73, 2.73, 2.73, 2.73, 2.73, 2.73, 2.73, 2.73, 3.15, 3.15, 3.15, 3.15, 3.15, 3.15]}, "next_atom_beyond_those_A": 4.46, "Voronoi_volume_A3": 15.6}, "nearest_atom_to_that_site_now_A": 2.71, "Cu_to_that_A": 3.15, "over_the_lowest_form_eV": {"r²SCAN": 0.34}}], "lowest_form_over_the_lowest_state_of_Cu_here_eV": {"r²SCAN": 2.88, "PBEsol": 2.83, "RPBE": 2.6}, "main_hops": [{"hop": 1, "between_forms": ["A", "A"], "atoms_that_move_A": [["Cu", 2.5]], "Cu_at_the_top": {"neighbours_A": {"Mo": [2.63, 2.63, 2.63, 2.63, 2.63, 2.63]}, "next_atom_beyond_those_A": 3.38, "Voronoi_volume_A3": 19.0, "Bader_charge_e": -0.27}, "top_over_its_two_ends_eV": {"r²SCAN": [0.58, 0.58]}, "top_over_the_lowest_form_eV": {"r²SCAN": 0.58}}, {"hop": 2, "between_forms": ["A", "B"], "atoms_that_move_A": [["Mo", 2.65]], "Mo_at_the_top": {"neighbours_A": {"Mo": [2.6, 2.61, 2.71, 2.71, 2.71], "Cu": [2.65]}, "next_atom_beyond_those_A": 3.18, "Voronoi_volume_A3": 19.1, "Bader_charge_e": 0.17}, "top_over_its_two_ends_eV": {"r²SCAN": [1.35, 1.01]}, "top_over_the_lowest_form_eV": {"r²SCAN": 1.35}}], "lowest_route_in_any_direction": {"hops_in_a_repeat": 5, "repeat_A": 2.74, "highest_hop": 2, "migration_barrier_eV": {"r²SCAN": 1.35, "PBEsol": 1.23, "RPBE": 1.21}}}, {"defect": "Cu as an interstitial, or on a site beside an interstitial Mo atom", "searched": {"PET-MAD": {"starts": 68, "forms": 6, "paths": 140}, "r²SCAN": {"forms": 2, "paths": 14, "further_tops_looked_at": 5}}, "forms": [{"form": "A", "Cu": {"neighbours_A": {"Mo": [2.21, 2.22, 2.22, 2.22, 2.8, 2.82, 2.82, 2.83]}, "next_atom_beyond_those_A": 3.63, "Voronoi_volume_A3": 12.6, "from_the_nearest_Mo_site_A": 1.75, "Bader_charge_e": -0.69}, "over_the_lowest_form_eV": {"r²SCAN": 0.0}}], "lowest_form_over_the_lowest_state_of_Cu_here_eV": {"r²SCAN": 5.48, "PBEsol": 5.53, "RPBE": 5.32}, "main_hops": [{"hop": 1, "between_forms": ["A", "A"], "atoms_that_move_A": [["Cu", 2.75]], "Cu_at_the_top": {"neighbours_A": {"Mo": [2.18, 2.18, 2.24, 2.44, 2.45]}, "next_atom_beyond_those_A": 2.82, "Voronoi_volume_A3": 12.8, "Bader_charge_e": -0.7}, "top_over_its_two_ends_eV": {"r²SCAN": [0.12, 0.12]}, "top_over_the_lowest_form_eV": {"r²SCAN": 0.12}}], "lowest_route_in_any_direction": {"hops_in_a_repeat": 2, "repeat_A": 2.74, "highest_hop": 1, "migration_barrier_eV": {"r²SCAN": 0.12, "PBEsol": 0.12, "RPBE": 0.11}}}], "at_the_interface": [{"defect": "Cu on a site", "searched": {"PET-MAD": {"starts": 44, "forms": 28}, "r²SCAN": {"forms": 11}}, "forms": [{"form": "A", "Cu": {"height_A": -1.16, "neighbours_A": {"Ti": [2.68, 2.99, 3.04], "Mo": [2.69, 2.7, 2.71, 2.72, 2.8, 2.81, 3.06, 3.09, 3.1, 3.23]}, "next_atom_beyond_those_A": 3.5, "Voronoi_volume_A3": 16.1, "from_the_nearest_Mo_site_A": 0.1, "Bader_charge_e": -0.63}, "over_the_lowest_form_eV": {"r²SCAN": 0.0}}, {"form": "B", "Cu": {"height_A": -1.09, "neighbours_A": {"Ti": [2.68, 2.86, 3.0], "Mo": [2.7, 2.74, 2.75, 2.77, 2.8, 2.81, 2.99, 3.08, 3.14, 3.15]}, "next_atom_beyond_those_A": 3.75, "Voronoi_volume_A3": 16.0, "from_the_nearest_Mo_site_A": 0.09, "Bader_charge_e": -0.68}, "over_the_lowest_form_eV": {"r²SCAN": 0.04}}, {"form": "C", "Cu": {"height_A": -1.09, "neighbours_A": {"Ti": [2.68, 2.92, 2.93], "Mo": [2.71, 2.74, 2.75, 2.76, 2.8, 2.83, 3.0, 3.12, 3.13, 3.16]}, "next_atom_beyond_those_A": 3.76, "Voronoi_volume_A3": 16.1, "from_the_nearest_Mo_site_A": 0.11, "Bader_charge_e": -0.68}, "over_the_lowest_form_eV": {"r²SCAN": 0.06}}], "lowest_form_over_the_lowest_state_of_Cu_here_eV": {"r²SCAN": 0.0, "PBEsol": 0.0, "RPBE": 0.0}}, {"defect": "Cu in place of Mo, with one Mo vacancy", "searched": {"PET-MAD": {"starts": 312, "forms": 285, "paths": 679}, "r²SCAN": {"forms": 37, "paths": 20, "further_tops_looked_at": 13}}, "forms": [{"form": "A", "Cu": {"height_A": -1.15, "neighbours_A": {"Mo": [2.69, 2.73, 2.74, 2.79, 2.8, 3.04, 3.05, 3.14, 3.22], "Ti": [2.71, 2.77, 3.23]}, "next_atom_beyond_those_A": 3.63, "Voronoi_volume_A3": 17.5, "from_the_nearest_Mo_site_A": 0.09, "Bader_charge_e": -0.68}, "emptiest_Mo_site_before_it_was_emptied": {"height_A": -1.21, "neighbours_A": {"Mo": [2.68, 2.68, 2.69, 2.71, 2.74, 2.75, 3.12, 3.14, 3.19, 3.22], "Ti": [2.73, 3.05, 3.12]}, "next_atom_beyond_those_A": 3.61, "Voronoi_volume_A3": 16.2}, "nearest_atom_to_that_site_now_A": 2.61, "Cu_to_that_A": 2.79, "over_the_lowest_form_eV": {"r²SCAN": 0.0}}, {"form": "B", "Cu": {"height_A": -1.15, "neighbours_A": {"Ti": [2.67, 2.84, 3.34], "Mo": [2.69, 2.75, 2.75, 2.77, 2.78, 3.01, 3.01, 3.04, 3.14]}, "next_atom_beyond_those_A": 3.55, "Voronoi_volume_A3": 17.6, "from_the_nearest_Mo_site_A": 0.03, "Bader_charge_e": -0.64}, "emptiest_Mo_site_before_it_was_emptied": {"height_A": -1.21, "neighbours_A": {"Mo": [2.68, 2.68, 2.69, 2.71, 2.74, 2.75, 3.12, 3.14, 3.19, 3.22], "Ti": [2.73, 3.05, 3.12]}, "next_atom_beyond_those_A": 3.61, "Voronoi_volume_A3": 16.2}, "nearest_atom_to_that_site_now_A": 2.54, "Cu_to_that_A": 2.69, "over_the_lowest_form_eV": {"r²SCAN": 0.02}}, {"form": "C", "Cu": {"height_A": -1.16, "neighbours_A": {"Ti": [2.66, 2.88, 3.23], "Mo": [2.68, 2.72, 2.73, 2.77, 2.79, 3.01, 3.05, 3.05, 3.12]}, "next_atom_beyond_those_A": 3.53, "Voronoi_volume_A3": 17.5, "from_the_nearest_Mo_site_A": 0.04, "Bader_charge_e": -0.64}, "emptiest_Mo_site_before_it_was_emptied": {"height_A": -1.19, "neighbours_A": {"Mo": [2.68, 2.7, 2.72, 2.73, 2.74, 2.76, 3.12, 3.15, 3.2, 3.22], "Ti": [2.74, 2.94, 3.27]}, "next_atom_beyond_those_A": 3.61, "Voronoi_volume_A3": 16.4}, "nearest_atom_to_that_site_now_A": 2.47, "Cu_to_that_A": 2.72, "over_the_lowest_form_eV": {"r²SCAN": 0.05}}, {"form": "D", "Cu": {"height_A": -1.18, "neighbours_A": {"Mo": [2.69, 2.71, 2.73, 2.76, 2.87, 3.01, 3.05, 3.13, 3.23], "Ti": [2.7, 2.9, 3.13]}, "next_atom_beyond_those_A": 3.51, "Voronoi_volume_A3": 17.7, "from_the_nearest_Mo_site_A": 0.1, "Bader_charge_e": -0.63}, "emptiest_Mo_site_before_it_was_emptied": {"height_A": -1.17, "neighbours_A": {"Mo": [2.68, 2.71, 2.72, 2.74, 2.75, 2.76, 3.09, 3.13, 3.15, 3.17], "Ti": [2.71, 2.83, 3.32]}, "next_atom_beyond_those_A": 3.59, "Voronoi_volume_A3": 16.0}, "nearest_atom_to_that_site_now_A": 2.62, "Cu_to_that_A": 2.62, "over_the_lowest_form_eV": {"r²SCAN": 0.1}}, {"form": "E", "Cu": {"height_A": -1.17, "neighbours_A": {"Ti": [2.67, 2.97, 3.04], "Mo": [2.67, 2.67, 2.7, 2.76, 2.79, 3.04, 3.07, 3.09, 3.29]}, "next_atom_beyond_those_A": 3.49, "Voronoi_volume_A3": 17.3, "from_the_nearest_Mo_site_A": 0.12, "Bader_charge_e": -0.66}, "emptiest_Mo_site_before_it_was_emptied": {"height_A": -1.17, "neighbours_A": {"Mo": [2.71, 2.72, 2.72, 2.74, 2.75, 2.78], "Ti": [2.79, 2.84]}, "next_atom_beyond_those_A": 3.14, "Voronoi_volume_A3": 16.5}, "nearest_atom_to_that_site_now_A": 2.66, "Cu_to_that_A": 2.83, "over_the_lowest_form_eV": {"r²SCAN": 0.15}}, {"form": "F", "Cu": {"height_A": -1.14, "neighbours_A": {"Mo": [2.64, 2.68, 2.7, 2.71, 2.78, 2.8, 3.03, 3.05, 3.28], "Ti": [2.67, 2.93, 3.03]}, "next_atom_beyond_those_A": 3.47, "Voronoi_volume_A3": 16.0, "from_the_nearest_Mo_site_A": 0.13, "Bader_charge_e": -0.74}, "emptiest_Mo_site_before_it_was_emptied": {"height_A": -3.43, "neighbours_A": {"Mo": [2.7, 2.71, 2.72, 2.72, 2.73, 2.73, 2.74, 2.78, 3.13, 3.13, 3.14, 3.15, 3.16, 3.16]}, "next_atom_beyond_those_A": 4.43, "Voronoi_volume_A3": 15.6}, "nearest_atom_to_that_site_now_A": 2.66, "Cu_to_that_A": 3.23, "over_the_lowest_form_eV": {"r²SCAN": 0.43}}], "lowest_form_over_the_lowest_state_of_Cu_here_eV": {"r²SCAN": 2.65, "PBEsol": 2.63, "RPBE": 2.38}, "main_hops": [{"hop": 1, "between_forms": ["D", "B"], "atoms_that_move_A": [["Cu", 2.6]], "Cu_at_the_top": {"height_A": -1.07, "neighbours_A": {"Ti": [2.54, 2.93], "Mo": [2.6, 2.65, 2.69, 2.74, 3.17]}, "next_atom_beyond_those_A": 3.31, "Voronoi_volume_A3": 19.3, "Bader_charge_e": -0.57}, "top_over_its_two_ends_eV": {"r²SCAN": [0.57, 0.65]}, "top_over_the_lowest_form_eV": {"r²SCAN": 0.67}}, {"hop": 2, "between_forms": ["one that isn't listed", "F"], "atoms_that_move_A": [["Mo", 2.53]], "Mo_at_the_top": {"height_A": -2.51, "neighbours_A": {"Mo": [2.6, 2.66, 2.66, 2.71, 2.83, 3.04, 3.19, 3.26], "Cu": [2.63]}, "next_atom_beyond_those_A": 3.42, "Voronoi_volume_A3": 18.8, "Bader_charge_e": 0.14}, "top_over_the_lowest_form_eV": {"r²SCAN": 1.21}}, {"hop": 3, "between_forms": ["one that isn't listed", "one that isn't listed"], "atoms_that_move_A": [["Mo", 2.6]], "Mo_at_the_top": {"height_A": -2.32, "neighbours_A": {"Mo": [2.55, 2.6, 2.72, 2.79, 2.82, 3.03, 3.07], "Cu": [2.6]}, "next_atom_beyond_those_A": 3.29, "Voronoi_volume_A3": 18.3, "Bader_charge_e": 0.1}, "top_over_the_lowest_form_eV": {"r²SCAN": 1.26}}, {"hop": 4, "between_forms": ["E", "F"], "atoms_that_move_A": [["Mo", 2.64]], "Mo_at_the_top": {"height_A": -2.52, "neighbours_A": {"Mo": [2.61, 2.64, 2.65, 2.71, 2.86, 3.09, 3.17, 3.26], "Cu": [2.69]}, "next_atom_beyond_those_A": 3.34, "Voronoi_volume_A3": 19.1, "Bader_charge_e": 0.16}, "top_over_its_two_ends_eV": {"r²SCAN": [1.13, 0.86]}, "top_over_the_lowest_form_eV": {"r²SCAN": 1.28}}], "lowest_route_along_[-111]": {"hops_in_a_repeat": 20, "repeat_A": {"[-111]": 7.28, "[1-12]": 2.57}, "highest_hop": 4, "migration_barrier_eV": {"r²SCAN": 1.28, "PBEsol": 1.18, "RPBE": 1.18}}, "lowest_route_along_[1-12]": {"hops_in_a_repeat": 20, "repeat_A": {"[-111]": 7.28, "[1-12]": 2.57}, "highest_hop": 4, "migration_barrier_eV": {"r²SCAN": 1.28, "PBEsol": 1.18, "RPBE": 1.18}}}, {"defect": "Cu as an interstitial, or on a site beside an interstitial Mo atom", "searched": {"PET-MAD": {"starts": 332, "forms": 54, "paths": 192}, "r²SCAN": {"forms": 16, "paths": 14, "further_tops_looked_at": 16}}, "forms": [{"form": "A", "Cu": {"height_A": -0.36, "neighbours_A": {"Mo": [2.26, 2.26, 2.47, 2.5], "Ti": [2.29, 2.33]}, "next_atom_beyond_those_A": 2.87, "Voronoi_volume_A3": 12.1, "from_the_nearest_Mo_site_A": 1.79, "Bader_charge_e": -1.19}, "over_the_lowest_form_eV": {"r²SCAN": 0.0}}, {"form": "B", "Cu": {"height_A": -0.36, "neighbours_A": {"Mo": [2.25, 2.27, 2.48, 2.5], "Ti": [2.29, 2.33]}, "next_atom_beyond_those_A": 2.88, "Voronoi_volume_A3": 12.2, "from_the_nearest_Mo_site_A": 1.69, "Bader_charge_e": -1.19}, "over_the_lowest_form_eV": {"r²SCAN": 0.04}}, {"form": "C", "Cu": {"height_A": -0.38, "neighbours_A": {"Mo": [2.24, 2.28, 2.45, 2.53], "Ti": [2.27, 2.37]}, "next_atom_beyond_those_A": 2.9, "Voronoi_volume_A3": 12.2, "from_the_nearest_Mo_site_A": 1.59, "Bader_charge_e": -1.18}, "over_the_lowest_form_eV": {"r²SCAN": 0.19}}], "lowest_form_over_the_lowest_state_of_Cu_here_eV": {"r²SCAN": 2.39, "PBEsol": 2.42, "RPBE": 2.42}, "main_hops": [{"hop": 1, "between_forms": ["A", "B"], "atoms_that_move_A": [["Cu", 2.85]], "Cu_at_the_top": {"height_A": -1.51, "neighbours_A": {"Mo": [2.2, 2.21, 2.45, 2.47, 2.7, 2.73], "Ti": [2.69]}, "next_atom_beyond_those_A": 3.19, "Voronoi_volume_A3": 13.7, "Bader_charge_e": -0.73}, "top_over_its_two_ends_eV": {"r²SCAN": [1.96, 1.92]}, "top_over_the_lowest_form_eV": {"r²SCAN": 1.96}}, {"hop": 2, "between_forms": ["one that isn't listed", "one that isn't listed"], "atoms_that_move_A": [["Mo", 2.08], ["Cu", 1.3], ["Mo", 0.87]], "Cu_at_the_top": {"height_A": -0.78, "neighbours_A": {"Mo": [2.23, 2.27, 2.6, 2.71, 2.81], "Ti": [2.49, 2.61]}, "next_atom_beyond_those_A": 2.91, "Voronoi_volume_A3": 14.0, "Bader_charge_e": -0.91}, "top_over_the_lowest_form_eV": {"r²SCAN": 1.98}}, {"hop": 3, "between_forms": ["B", "C"], "atoms_that_move_A": [["Cu", 2.85]], "Cu_at_the_top": {"height_A": -1.49, "neighbours_A": {"Mo": [2.19, 2.22, 2.47, 2.48, 2.65, 2.76], "Ti": [2.67]}, "next_atom_beyond_those_A": 3.11, "Voronoi_volume_A3": 13.7, "Bader_charge_e": -0.74}, "top_over_its_two_ends_eV": {"r²SCAN": [1.95, 1.81]}, "top_over_the_lowest_form_eV": {"r²SCAN": 2.0}}], "lowest_route_along_[-111]": {"hops_in_a_repeat": 6, "repeat_A": {"[-111]": 7.28, "[1-12]": 2.57}, "highest_hop": 3, "migration_barrier_eV": {"r²SCAN": 2.0, "PBEsol": 1.99, "RPBE": 1.86}}, "lowest_route_along_[1-12]": {"hops_in_a_repeat": 6, "repeat_A": {"[-111]": 7.28, "[1-12]": 2.57}, "highest_hop": 3, "migration_barrier_eV": {"r²SCAN": 2.0, "PBEsol": 1.99, "RPBE": 1.86}}}], "result": {"in the perfect crystal": {"carried_in_r²SCAN_by": "Cu in place of Mo, with one Mo vacancy", "activation_energy_eV": {"r²SCAN": 4.23, "PBEsol": 4.06, "RPBE": 3.81}}, "along [-111]": {"carried_in_r²SCAN_by": "Cu in place of Mo, with one Mo vacancy", "activation_energy_eV": {"r²SCAN": 3.93, "PBEsol": 3.81, "RPBE": 3.56}}, "along [1-12]": {"carried_in_r²SCAN_by": "Cu in place of Mo, with one Mo vacancy", "activation_energy_eV": {"r²SCAN": 3.93, "PBEsol": 3.81, "RPBE": 3.56}}, "segregation_energy_eV_negative_if_bound": {"r²SCAN": -0.37, "PBEsol": -0.34, "RPBE": -0.35}, "easiest_top_over_the_lowest_state_in_the_perfect_crystal_eV": {"r²SCAN": 3.56, "PBEsol": 3.47, "RPBE": 3.21}, "easiest_direction_less_the_perfect_crystal_eV": {"r²SCAN": -0.3, "PBEsol": -0.25, "RPBE": -0.25}, "agreement": "The methods agree on the sign. In r²SCAN, PBEsol and RPBE the activation energy is lower along the interface. They span 0.05 eV, or 17% of the largest.", "with_the_segregation_energy_counted": {"about": "That difference plus the segregation energy is the change in the activation energy of the flux of Cu, while it's dilute and in equilibrium with the perfect crystal. A strongly bound one soon fills its sites, and then gains less.", "easiest_direction_less_the_perfect_crystal_eV": {"r²SCAN": -0.67, "PBEsol": -0.59, "RPBE": -0.6}, "agreement": "The methods agree on the sign. In r²SCAN, PBEsol and RPBE that flux has a lower activation energy along the interface. They span 0.08 eV, or 12% of the largest."}, "log10_rates": {"about": "The common logarithm of (kT/h) exp(−E/kT), per second, with that activation energy as E. The prefactor is assumed, and entropies and correlation are left out, so it may be off by a few powers of ten.", "at_100_C": {"easiest direction": {"r²SCAN": -40.2, "PBEsol": -38.6, "RPBE": -35.2, "spread": 5.0}, "perfect crystal": {"r²SCAN": -44.2, "PBEsol": -41.9, "RPBE": -38.6, "spread": 5.6}}, "at_400_C": {"easiest direction": {"r²SCAN": -16.3, "PBEsol": -15.4, "RPBE": -13.5, "spread": 2.8}, "perfect crystal": {"r²SCAN": -18.5, "PBEsol": -17.2, "RPBE": -15.4, "spread": 3.1}}}}, "structures": {"of": "Cu in place of Mo, with one Mo vacancy, at the interface, relaxed in r²SCAN", "cell_A": [[7.2762, 2.5725, 0.0], [-1.819, 12.8626, 0.0], [1.4082, 1.3979, 23.1221]], "interface_at_z_A": 11.56, "symbols": "N N N N N N N N N N N N N Ti Ti Ti Ti Ti Ti Ti Ti Ti Ti Ti Ti Ti Mo Mo Mo Mo Mo Mo Mo Mo Mo Mo Mo Mo Mo Mo Ti Ti Ti Ti Ti Ti Ti Ti Ti Ti Ti Ti Ti N N N N N N N N N N N N N Ti Ti Ti Ti Ti Ti Ti Ti Ti Ti Ti Ti Ti N N N N N N N N N N N N N Ti Ti Ti Ti Ti Ti Ti Ti Ti Ti Ti Ti Ti Mo Mo Mo Mo Mo Mo Mo Mo Mo Mo Mo Mo Mo Mo Mo Mo Mo Mo Mo Mo Mo Mo Mo Mo Mo Mo Mo Mo Mo Mo Mo Mo Mo Mo Mo Mo Mo Mo Mo Mo Mo Mo Mo Mo Mo Mo Mo Mo Mo Mo Mo Mo Mo Mo Mo Mo Mo Mo Mo Mo Mo Mo Mo Mo Mo Mo Mo Mo Cu", "lowest_form_A": [[0.02, 13.75, 18.85], [1.5, 11.16, 18.86], [6.19, 3.46, 18.85], [5.85, 13.73, 18.86], [7.36, 11.15, 18.87], [1.68, 6.02, 18.86], [2.94, 13.74, 18.85], [4.42, 11.15, 18.86], [5.99, 8.58, 18.86], [7.6, 6.03, 18.85], [3.03, 8.58, 18.87], [4.64, 6.02, 18.85], [3.26, 3.46, 18.85], [1.85, 2.61, 20.04], [1.47, 12.88, 20.05], [6.18, 5.19, 20.03], [5.85, 15.46, 20.05], [-0.0, 10.3, 20.05], [1.55, 7.74, 20.03], [4.77, 2.6, 20.05], [4.37, 12.88, 20.05], [5.86, 10.31, 20.04], [7.5, 7.76, 20.02], [2.92, 10.3, 20.05], [4.52, 7.74, 20.02], [3.21, 5.19, 20.02], [-0.44, 14.19, 22.39], [3.23, 3.9, 22.43], [2.43, 6.52, 22.39], [1.53, 9.12, 22.4], [0.56, 11.66, 22.37], [5.93, 3.9, 22.41], [5.13, 6.5, 22.4], [4.26, 9.12, 22.4], [3.32, 11.68, 22.38], [2.31, 14.2, 22.38], [7.82, 6.48, 22.42], [6.98, 9.1, 22.39], [6.07, 11.69, 22.39], [5.07, 14.22, 22.37], [4.4, 12.9, 12.77], [6.01, 10.33, 12.76], [1.4, 12.9, 12.71], [3.0, 10.32, 12.63], [4.67, 7.75, 12.69], [6.18, 5.17, 12.72], [0.05, 10.31, 12.75], [1.69, 7.75, 12.76], [3.27, 5.18, 12.72], [4.7, 2.59, 12.72], [0.34, 5.18, 12.73], [1.8, 2.6, 12.72], [5.79, 15.46, 12.73], [2.94, 12.02, 13.85], [4.52, 9.49, 13.86], [0.01, 12.03, 13.93], [1.6, 9.48, 13.9], [3.18, 6.91, 13.9], [4.7, 4.32, 13.92], [5.9, 12.04, 13.93], [0.23, 6.9, 13.91], [1.77, 4.33, 13.91], [3.25, 1.74, 13.92], [6.11, 6.91, 13.9], [7.61, 4.32, 13.93], [4.36, 14.6, 13.94], [2.91, 13.74, 15.11], [4.45, 11.18, 15.1], [-0.02, 13.75, 15.12], [1.53, 11.18, 15.1], [3.09, 8.62, 15.1], [4.64, 6.05, 15.12], [5.85, 13.74, 15.14], [0.15, 8.61, 15.13], [1.7, 6.05, 15.13], [3.22, 3.47, 15.12], [6.02, 8.62, 15.11], [7.57, 6.04, 15.13], [6.15, 3.46, 15.13], [1.48, 12.88, 16.39], [3.01, 10.31, 16.38], [5.83, 15.46, 16.39], [0.07, 10.32, 16.39], [1.63, 7.75, 16.38], [3.2, 5.17, 16.38], [4.41, 12.88, 16.39], [5.96, 10.32, 16.38], [7.52, 7.75, 16.38], [1.79, 2.6, 16.38], [4.58, 7.75, 16.37], [6.13, 5.17, 16.38], [4.72, 2.6, 16.38], [1.47, 14.6, 17.65], [2.98, 12.02, 17.64], [7.63, 4.32, 17.65], [0.05, 12.02, 17.65], [1.56, 9.44, 17.64], [3.12, 6.88, 17.64], [4.4, 14.6, 17.65], [5.9, 12.01, 17.65], [7.45, 9.44, 17.64], [1.75, 4.31, 17.65], [4.5, 9.44, 17.64], [6.07, 6.88, 17.64], [4.69, 4.32, 17.65], [4.6, 14.1, 1.48], [0.95, 1.24, 1.5], [0.05, 3.82, 1.53], [6.44, 8.96, 1.5], [5.52, 11.54, 1.48], [1.87, 14.1, 1.49], [2.78, 3.81, 1.53], [1.89, 6.39, 1.52], [0.98, 8.97, 1.48], [0.05, 11.54, 1.48], [5.5, 3.81, 1.51], [4.61, 6.39, 1.53], [3.71, 8.97, 1.49], [2.78, 11.54, 1.47], [3.69, 12.82, 3.72], [5.51, 15.39, 3.73], [6.42, 5.09, 3.74], [5.51, 7.67, 3.73], [4.6, 10.24, 3.72], [0.96, 12.81, 3.72], [1.88, 2.52, 3.74], [0.96, 5.1, 3.74], [0.06, 7.67, 3.72], [-0.85, 10.24, 3.72], [4.6, 2.52, 3.74], [3.69, 5.1, 3.74], [2.78, 7.67, 3.73], [1.88, 10.25, 3.72], [2.78, 11.52, 5.96], [4.6, 14.09, 5.97], [5.52, 3.8, 5.98], [4.6, 6.38, 5.97], [3.69, 8.96, 5.96], [0.06, 11.52, 5.98], [0.97, 1.22, 5.98], [0.05, 3.82, 5.98], [6.42, 8.96, 5.97], [5.51, 11.53, 5.95], [1.88, 14.09, 5.97], [2.78, 3.81, 5.98], [1.87, 6.38, 5.96], [0.97, 8.96, 5.97], [1.91, 10.22, 8.24], [3.72, 12.8, 8.19], [4.62, 2.51, 8.22], [3.68, 5.08, 8.21], [2.74, 7.66, 8.18], [-0.84, 10.24, 8.17], [5.54, 15.38, 8.21], [6.42, 5.09, 8.21], [5.45, 7.67, 8.21], [4.58, 10.25, 8.17], [1.02, 12.8, 8.21], [1.88, 2.51, 8.21], [0.94, 5.09, 8.21], [0.02, 7.66, 8.16], [0.79, 8.92, 10.38], [1.98, 14.1, 10.38], [2.77, 3.79, 10.41], [1.82, 6.4, 10.4], [5.45, 11.52, 10.37], [4.71, 14.11, 10.4], [5.55, 3.81, 10.42], [4.54, 6.32, 10.37], [0.18, 11.55, 10.37], [1.04, 1.24, 10.41], [7.29, 6.38, 10.4], [6.31, 8.92, 10.38], [3.58, 8.89, 10.41]], "top_of_the_easiest_route_A": [[0.02, 13.75, 18.85], [1.5, 11.16, 18.86], [6.19, 3.46, 18.85], [5.85, 13.73, 18.86], [7.36, 11.15, 18.87], [1.68, 6.02, 18.86], [2.94, 13.74, 18.85], [4.42, 11.15, 18.86], [5.99, 8.58, 18.86], [7.6, 6.03, 18.85], [3.03, 8.58, 18.87], [4.64, 6.02, 18.85], [3.26, 3.46, 18.85], [1.85, 2.61, 20.04], [1.47, 12.88, 20.05], [6.18, 5.19, 20.03], [5.85, 15.46, 20.05], [-0.0, 10.3, 20.05], [1.55, 7.74, 20.03], [4.77, 2.6, 20.05], [4.37, 12.88, 20.05], [5.86, 10.31, 20.04], [7.5, 7.76, 20.02], [2.92, 10.3, 20.05], [4.52, 7.74, 20.02], [3.21, 5.19, 20.02], [-0.44, 14.19, 22.39], [3.23, 3.9, 22.43], [2.43, 6.52, 22.39], [1.53, 9.12, 22.4], [0.56, 11.66, 22.37], [5.93, 3.9, 22.41], [5.13, 6.5, 22.4], [4.26, 9.12, 22.4], [3.32, 11.68, 22.38], [2.31, 14.2, 22.38], [7.82, 6.48, 22.42], [6.98, 9.1, 22.39], [6.07, 11.69, 22.39], [5.07, 14.22, 22.37], [4.37, 12.89, 12.76], [5.98, 10.33, 12.79], [1.41, 12.89, 12.7], [2.96, 10.3, 12.68], [4.62, 7.75, 12.68], [6.17, 5.18, 12.71], [0.01, 10.31, 12.75], [1.62, 7.74, 12.75], [3.26, 5.19, 12.72], [4.7, 2.6, 12.71], [0.31, 5.18, 12.72], [1.8, 2.61, 12.72], [5.79, 15.46, 12.72], [2.92, 12.01, 13.87], [4.49, 9.48, 13.85], [0.0, 12.03, 13.93], [1.56, 9.47, 13.91], [3.14, 6.92, 13.88], [4.68, 4.33, 13.91], [5.88, 12.04, 13.95], [0.19, 6.9, 13.93], [1.76, 4.34, 13.9], [3.25, 1.74, 13.92], [6.08, 6.92, 13.88], [7.6, 4.32, 13.92], [4.35, 14.6, 13.93], [2.9, 13.74, 15.11], [4.43, 11.17, 15.11], [-0.03, 13.75, 15.12], [1.5, 11.18, 15.11], [3.07, 8.62, 15.1], [4.62, 6.05, 15.11], [5.84, 13.75, 15.14], [0.12, 8.61, 15.14], [1.68, 6.05, 15.13], [3.21, 3.47, 15.12], [6.0, 8.62, 15.11], [7.55, 6.05, 15.12], [6.13, 3.46, 15.12], [1.47, 12.89, 16.39], [3.0, 10.31, 16.38], [5.82, 15.46, 16.39], [0.06, 10.32, 16.4], [1.62, 7.75, 16.38], [3.19, 5.17, 16.37], [4.4, 12.88, 16.39], [5.94, 10.32, 16.39], [7.51, 7.75, 16.37], [1.78, 2.6, 16.38], [4.56, 7.75, 16.37], [6.12, 5.18, 16.37], [4.71, 2.6, 16.38], [1.47, 14.6, 17.65], [2.97, 12.02, 17.65], [7.63, 4.32, 17.65], [0.05, 12.02, 17.65], [1.56, 9.44, 17.64], [3.12, 6.88, 17.64], [4.39, 14.6, 17.65], [5.9, 12.01, 17.65], [7.44, 9.44, 17.64], [1.74, 4.31, 17.64], [4.5, 9.44, 17.64], [6.07, 6.88, 17.64], [4.69, 4.32, 17.65], [4.62, 14.11, 1.49], [0.98, 1.24, 1.5], [0.07, 3.82, 1.53], [6.46, 8.97, 1.5], [5.54, 11.55, 1.48], [1.89, 14.1, 1.49], [2.8, 3.82, 1.53], [1.91, 6.4, 1.52], [1.0, 8.98, 1.49], [0.07, 11.54, 1.48], [5.52, 3.82, 1.51], [4.63, 6.4, 1.53], [3.73, 8.98, 1.49], [2.8, 11.55, 1.48], [3.73, 12.82, 3.73], [5.55, 15.39, 3.73], [6.46, 5.1, 3.74], [5.54, 7.69, 3.74], [4.64, 10.25, 3.73], [1.0, 12.81, 3.73], [1.91, 2.53, 3.73], [0.99, 5.12, 3.74], [0.09, 7.68, 3.73], [-0.82, 10.25, 3.73], [4.64, 2.52, 3.74], [3.73, 5.11, 3.74], [2.82, 7.69, 3.73], [1.91, 10.25, 3.72], [2.87, 11.53, 5.99], [4.67, 14.1, 5.98], [5.57, 3.81, 5.98], [4.66, 6.39, 5.95], [3.74, 8.99, 5.98], [0.11, 11.54, 5.97], [1.03, 1.24, 5.98], [0.12, 3.82, 5.95], [6.45, 8.99, 6.0], [5.56, 11.52, 5.98], [1.93, 14.11, 5.97], [2.84, 3.82, 5.97], [1.92, 6.4, 5.96], [1.0, 8.96, 5.95], [1.96, 10.28, 8.15], [3.81, 12.82, 8.19], [4.68, 2.53, 8.2], [3.74, 5.1, 8.2], [2.86, 7.67, 8.13], [-0.76, 10.23, 8.2], [5.6, 15.39, 8.22], [6.48, 5.1, 8.19], [5.57, 7.64, 8.14], [4.38, 9.9, 9.04], [1.08, 12.82, 8.22], [1.94, 2.54, 8.2], [1.01, 5.11, 8.18], [0.14, 7.71, 8.2], [1.42, 9.09, 10.36], [1.99, 14.17, 10.39], [2.82, 3.83, 10.4], [1.91, 6.37, 10.38], [5.78, 11.66, 10.43], [4.73, 14.11, 10.41], [5.58, 3.83, 10.41], [4.59, 6.44, 10.33], [0.28, 11.57, 10.39], [1.06, 1.25, 10.41], [7.34, 6.38, 10.38], [6.51, 9.05, 10.38], [2.95, 11.68, 10.46]]}, "run_times": ["search for forms and paths on the learned potential PET-MAD, 45 runs (127 to 176 atoms): 2 to 1,375 s each on 8 vCPUs (AMD EPYC, Intel Xeon).", "search for forms and paths on the learned potential PET-MAD, 2 runs (174 to 176 atoms): 2,033 to 3,448 s each on 16 vCPUs (AMD EPYC, Intel Xeon).", "force constants on the learned potential PET-MAD, from which DFT's optimiser starts, 29 runs (174 to 176 atoms): 43 to 320 s each on 8 vCPUs (AMD EPYC, Intel Xeon).", "r²SCAN relaxations of forms, paths and saddles in the DFT code, 34 runs (174 to 176 atoms): 21 to 265 s each on one H100.", "r²SCAN single point, with a search for lower electronic states, in the DFT code, 26 runs (127 to 176 atoms): 36 to 77 s each on one H100.", "PBEsol stresses of the perfect crystal, for its lattice, in the DFT code (1 atoms): 5 s on 16 vCPUs (AMD EPYC).", "PBEsol single point, with a search for lower electronic states, in the DFT code, 14 runs (127 to 176 atoms): 29 to 46 s each on one H100.", "RPBE stresses of the perfect crystal, for its lattice, in the DFT code (1 atoms): 4 s on 16 vCPUs (AMD EPYC).", "RPBE single point, with a search for lower electronic states, in the DFT code, 14 runs (127 to 176 atoms): 16 to 45 s each on one H100.", "r²SCAN relaxations of forms, paths and saddles in the DFT code (174 atoms): 5,582 s on 16 vCPUs (AMD EPYC 9755).", "r²SCAN single point, with a search for lower electronic states, in the DFT code (175 atoms): 56 s on one H200.", "PBEsol single point, with a search for lower electronic states, in the DFT code (175 atoms): 27 s on one H200.", "RPBE single point, with a search for lower electronic states, in the DFT code (175 atoms): 27 s on one H200.", "r²SCAN relaxations of forms, paths and saddles in the DFT code, 28 runs (127 to 129 atoms): 35 to 7,001 s each on 8 vCPUs (AMD EPYC, AMD EPYC 9755).", "PBEsol single point, with a search for lower electronic states, in the DFT code, 2 runs (128 atoms): 217 to 271 s each on 16 vCPUs (AMD EPYC).", "RPBE single point, with a search for lower electronic states, in the DFT code, 2 runs (128 atoms): 160 to 407 s each on 16 vCPUs (AMD EPYC, Intel Xeon 6975P-C).", "r²SCAN single point, with a search for lower electronic states, in the DFT code (128 atoms): 387 s on 16 vCPUs (AMD EPYC)."]}